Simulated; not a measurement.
{"formula": "Li3RaAs2", "space_group": "C2/m", "property": "refractive index and optical absorption", "method": {"name": "r²SCAN by independent particles, moved to HSE06's gap, without excitons, local fields, phonons or spin–orbit coupling", "program": "dft", "known_error": "In our tests on 54 crystals with direct gaps over 1.2 eV, it missed the refractive index measured below the gap by 3% on average, while Abbe numbers were about a quarter too high, and absorption near the edge was often only half the measured."}, "notes": ["Local fields, which are strong in a molecule or a molecular ion, would lower the index most along its bonds, and can halve the birefringence.", "Coordinates of k are in the reciprocal axes of the conventional cell.", "The remaining notes are on the crystal's structure and ground state.", "Nearly all the compounds of Ra from which the hull is built are copies of like elements' compounds, so a missing competing phase is likelier than usual."], "caution": "Some of these results are doubtful; see the notes after them.", "structure": {"cell": {"a": 16.122, "b": 4.53, "c": 8.011, "beta": 113.57}, "sites": [["Li", "4i", 0.0259, 0, 0.3467], ["Li", "4i", 0.3176, 0, 0.55], ["Li", "4i", 0.3993, 0, 0.3154], ["Ra", "4i", 0.1535, 0, 0.085], ["As", "4i", 0.1718, 0, 0.6486], ["As", "4i", 0.4822, 0, 0.8317]], "relaxed_in": "r²SCAN", "starting_structure": "a guess, made by putting other elements into another crystal's structure, with its cell estimated from like compounds, by learned potentials and a fit to DFT's volumes"}, "values": {"refractive_index_at_long_wavelengths": 2.89, "electronic_permittivity": 8.33, "refractive_index_at_589_nm": 3.32, "refractive_index_at_589_nm_by_polarisation": {"along b": 3.11, "at 9° from a": 3.16, "nearly perpendicular to the ab plane": 3.68}, "birefringence_at_long_wavelengths": 0.242, "birefringence_at_589_nm": 0.57, "abbe_number": null, "onset_of_direct_absorption_at_1_per_μm_eV": 1.51, "onset_above_band_gap_eV": 0.7, "onset_of_direct_absorption_at_10_per_μm_eV": 2.25, "direct_absorption_at_589_nm_per_μm": 6.0, "efficiency_of_an_ideal_solar_cell_0.5_μm_thick_by_direct_absorption_percent": 14.2}, "ground_state": {"method": "r²SCAN", "program": "dft", "energy_above_hull_meV_per_atom": 10, "magnetic_order": "none"}, "notes_on_the_results": {"notes": ["Every transition is moved up by 0.24 eV, which makes the least direct gap 1.19 eV, as in HSE06. The band gap in HSE06 is 0.81 eV, and without phonons nothing is absorbed between the two.", "The transition across r²SCAN's least direct gap, at a point near k = (0.5, 0, −0.5), is weak: its Kane energy 2|p|²/m is 0.02 eV, as a mean over polarisations. The first transition at that point whose mean Kane energy is 1 eV or more lies 1.52 eV higher.", "Direct absorption that is under 1 per μm, but can still matter in a thick piece, begins at the least direct gap of 1.19 eV.", "The polarisations' onsets lie close together: their spread, from where one reaches 1 per μm to where all do, is 0.02 eV.", "Up to 8 eV, the mean ε₂, smoothed by 0.1 eV, has peaks of 2.3 at 1.7 eV, 11 at 3.1 eV, 10 at 4.1 eV and 9.9 at 5.0 eV.", "Light of 589 nm lies above the direct gap, so the index there is the real part of a complex one, which we haven't tested and which can change fast with the wavelength. The mean index rises by 0.5034 from 656 to 486 nm, for an Abbe number of 4.6, which doesn't count, since the crystal absorbs at or near those wavelengths.", "Sunlight (AM1.5G) offers 54.1 mA/cm² above the band gap of 0.81 eV, of which a film 500 nm thick on a mirror, with no reflection at its front, absorbs 30.5 by direct transitions. With only the radiative loss of a perfect absorber with that gap, a film's efficiency would be 14.2%. With so indirect a gap a real film also absorbs with a phonon's help, as silicon does, and could be far more efficient.", "The onsets share the error of HSE06's gap. In our tests on 27 semiconductors to which it gave under 1 eV, HSE06 missed the measured gap by 0.2 eV on average.", "The remaining notes are on the crystal's structure and ground state.", "At its size, the gap in r²SCAN is typically 20 to 40% too narrow, by our tests, and can be under half the real one."]}, "run_times": {"this_property": ["HSE06 single point with band energies (12 atoms, 72 k-points, bands at 6 k-points): 63 s on 32 vCPUs (Intel Xeon).", "r²SCAN single point with independent-particle optics, 2 runs (12 atoms, 135 k-points): 45 s (1 k-point for the optics, 28 empty bands) and 16 min (61 empty bands, k·p interpolation between the k-points) on 4 vCPUs (Intel Xeon).", "Together these used 1.7 vCPU-hours."]}}